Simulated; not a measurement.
{"formula": "La4CoRu", "space_group": "P2_1/c", "property": "magnetic ground state among collinear orders", "method": {"name": "r²SCAN", "program": "dft", "known_error": "On metals of V to Ni other than oxides and halides in our tests, it told rightly whether a magnet has a net moment or is an antiferromagnet in 82 of 96, made strong magnets' net moments 14% too large on average, and gave moments to 13 of 22 that have no magnetic order. Its competing phases and elements may have used any of our builds. Put on one zero, their energies agreed within 0.13 meV per atom in nine of ten, but about one magnetic run in fifty ended in another state."}, "notes": ["r²SCAN puts the magnetic metals Cr, Fe and Co too low in energy beside many of their compounds, so one that has been made can seem unstable, most of all where that element is among its competing phases."], "structure": {"cell": {"a": 7.911, "b": 6.633, "c": 7.892, "beta": 115.65}, "sites": [["La", "4e", 0.1588, 0.2141, 0.3206], ["La", "4e", 0.3336, 0.7107, 0.6513], ["Co", "2a", 0, 0, 0], ["Ru", "2d", 0.5, 0, 0.5]], "relaxed_in": "r²SCAN", "starting_structure": "a calculated one from the Alexandria database"}, "values": {"magnetic_order": "none", "kind_of_order_is_decided_in_this_method": true, "net_moment_μB_per_formula_unit": 0.0}, "ground_state": {"method": "r²SCAN", "program": "dft", "energy_above_hull_meV_per_atom": 74}, "notes_on_the_results": {"notes": ["No lower state came from starting with parallel spins."]}}